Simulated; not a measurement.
{"property": "adsorption energy beyond DFT", "adsorbate": "WF6", "adsorbate_name": "tungsten hexafluoride", "adsorbate_formula": "F6W", "surface": "amorphous SiO₂ with 4.1 OH per nm²", "series": ["Adsorption of compounds of W on amorphous SiO₂ with 4.1 OH per nm², changing the ligands", "Adsorption of WF6 on hydroxylated amorphous oxides, changing the oxide", "Adsorption of WF6 on hydroxylated SiO₂, changing its form and face", "Adsorption of WF6 on the metals, nitrides and oxides that meet in selective deposition, changing the surface", "Adsorption of WF6 on amorphous SiO₂, changing how the surface is ended"], "definition": "The energy of the slab with one adsorbate, less those of the relaxed clean slab and the free adsorbate, so that a negative one means binding. It has no zero-point, thermal or spin–orbit term.", "slab": "The slab was cut from a glass that the learned potential PET-MAD-S 1.6 quenched from the melt, and that r²SCAN+rVV10 relaxed to zero stress. Its lower part is held, and the cut bonds there are capped with H or OH. That potential chose which silanols to condense, and annealed the top, and r²SCAN+rVV10 then chose among several forms. Its cell has 60 O, 29 Si and 12 H, and one adsorbate on one side, which is 0.69 per nm².", "structures": "A value beyond DFT is from single points on r²SCAN+rVV10's lattice and structures, and not at its own minimum. The structure with the adsorbate is the lowest found in which it stays whole, from poses that learned potentials proposed. No atom of it is within bonding distance of the surface, and it has no ordinary hydrogen bond.", "methods": {"RPA": "Exact exchange and the RPA's correlation on PBEsol's orbitals, with PAW, cutoffs of 570 eV for the orbitals and 200 eV for the response, and the DFT code's own corrections for that cutoff and for the mesh. It takes the whole slab, without spin, in a cell 22 Å high, with the Γ point, and the free adsorbate in a box. rSE adds renormalised single excitations.", "CCSD(T)-corrected": "The slab's value in RPA+rSE, plus CCSD(T)'s less RPA+rSE's on the slab's atoms that lie round the adsorbate, which are cut alike from the clean slab. With H on their 9 cut bonds they make a cluster of 3 separate pieces, H6O6Si3, H4OSi and H2O. CCSD(T) is MP2, extrapolated from triple- and quadruple-zeta sets with half of the counterpoise correction, plus its difference from MP2 in the smaller set, with frozen cores, frozen natural orbitals and a tolerance of 1 meV. The sets are correlation-consistent, with diffuse functions on F and O, and core–valence ones on W, with a pseudopotential past Ni. The cluster's RPA is extrapolated like its MP2, and its functionals take the larger set.", "the functionals": "Plane-wave PAW DFT, with a dipole correction and Gaussian smearing of 0.01 eV, extrapolated to none. r²SCAN+rVV10 relaxed the slabs at a cutoff of 570 eV with the Γ point. rev-vdW-DF2, RPBE-D3, HSE06-D3 and ωB97M-V are self-consistent single points on those structures, at 510 eV (570 for ωB97M-V). D3 is the dftd3 library's, with zero damping for RPBE and Becke–Johnson damping for HSE06. The free adsorbate is in a box, at Γ. The DFT code's cutoffs are the middle of a smooth edge, and its single points have its search for lower electronic states. The slab's runs have no spin, and that with the adsorbate was tested for a magnetic state."}, "known_errors": {"beyond DFT": "This sort of face and adsorbate is unchecked against measurements. Against 14 measured energies of small molecules on hydroxylated silica, CCSD(T)-corrected erred by 0.43 eV (79%) on average, nearly all by binding too strongly, which missed our marks; r²SCAN+rVV10 erred by 0.51 eV (95%) in the same cases. All but one set a powder against the best site of one patch of glass, which is a hollow or a strained Si. In tests of convergence alone, a finer mesh or a higher response cutoff moved the RPA by 0.01 eV (1%) on average. A larger cluster moved the corrected value by 0.01 eV (1%). It also keeps the difference between RPA+rSE in plane waves and in Gaussians, which was 0.02 eV (2%) on average and 0.09 eV at most.", "the functionals": "Against 14 measured energies of small molecules on hydroxylated silica, r²SCAN+rVV10 failed our check. It missed them by 0.51 eV on average (95% of their mean), mostly binding too strongly, and changes between like cases by 0.30 eV (326%). The other methods' errors in the energies were 83% in rev-vdW-DF2, 78% in RPBE-D3, 101% in HSE06-D3 and 93% in ωB97M-V. All but one of those cases set a powder against the best site of a small patch of glass, which has deep hollows and strained Si. They leave out additions across a Si–O bond, by a rule made after the first results. On quartz, the one crystal, r²SCAN+rVV10's error was 5%. None of those adsorbates had F or W. In 76 adsorptions of molecules on silicon and, less often, its oxide and nitride, mostly weak ones, the mean differences from our values corrected to CCSD(T) were 8% (0.05 eV) for r²SCAN+rVV10, 10% for rev-vdW-DF2, 12% for ωB97M-V, 15% for RPBE-D3 and 17% for HSE06-D3. In 70 random cases, two searches that were at least as thorough as this one differed by over 0.05 eV in five (by up to 1.2 eV, or about 50%), and in a sixth only one of them found a minimum with the molecule whole. So a lower structure is missed in a few per cent or more. In 25 cases, 1.3 to 2 times the area moved the energy by 0.02 eV on average (1%), and 0.19 at most. In 27 cases on nine crystalline faces, a slab half as thick again moved it by 0.01 eV on average (1%) and 0.08 at most, but on rutile TiO₂(110) the thickness moved it by up to 0.3 eV (12%). "}, "notes": ["This is one patch of 1.5 nm² of one glass, whose sites differ from each other and from other patches'. It has strained small rings, and hollows about 5 Å deep.", "The energies here count from a higher, metastable form.", "In r²SCAN+rVV10 the search also met a lower product of a reaction, so the whole adsorbate is at best metastable."], "adsorption_energy_eV": {"CCSD(T)-corrected": -0.49, "RPA+rSE": -0.54, "RPA": -0.42, "r²SCAN+rVV10": -0.57, "rev-vdW-DF2": -0.44, "RPBE-D3": -0.54, "HSE06-D3": -0.64, "ωB97M-V": -0.55}, "agreement": "All the methods agree on the sign.", "by_how_much_each_binds_more_than_that_CCSD(T)_value_percent": {"RPA+rSE": 10, "RPA": -14, "r²SCAN+rVV10": 16, "rev-vdW-DF2": -10, "RPBE-D3": 10, "HSE06-D3": 31, "ωB97M-V": 12}, "parts_of_RPA+rSE_eV": {"without_correlation": 0.3, "RPA_correlation": -0.72, "single_excitations": -0.12}, "the_cluster": {"adsorption_energy_on_it_alone_eV": {"r²SCAN+rVV10": -0.36, "ωB97M-V": -0.32, "Hartree–Fock": 0.11, "MP2": -0.27, "RPA": -0.25, "RPA+rSE": -0.37, "CCSD(T)": -0.32}, "the_slab's_CCSD(T)_value_with_r²SCAN+rVV10_in_place_of_RPA+rSE_eV": -0.52, "whole_counterpoise_correction_of_extrapolated_MP2_eV": 0.029, "largest_T1_diagnostic": 0.022, "structure": {"about": "In Å, with z along the outward normal. The cluster's last 9 H are its caps.", "adsorbate": ["W 0.00 0.00 0.00", "F -0.30 1.78 0.33", "F 0.21 -1.78 -0.40", "F -1.80 -0.15 -0.47", "F -0.50 -0.42 1.72", "F 0.48 0.41 -1.72", "F 1.73 0.14 0.57"], "cluster": ["O -2.42 1.80 -4.73", "O -2.13 -0.42 -3.37", "Si -2.65 1.13 -3.26", "O -4.15 1.15 -2.65", "Si 3.55 -3.14 -1.12", "Si -2.65 3.46 -1.63", "Si -4.66 1.60 -1.16", "O -3.66 2.75 -0.57", "O -1.86 2.19 -2.30", "O 3.29 2.37 -0.63", "H 3.20 3.30 -0.86", "O 3.44 -2.23 0.19", "H 3.73 -1.30 0.08", "O -4.74 0.31 -0.16", "H -3.96 -0.23 -0.05", "H -1.57 1.93 -5.14", "H -2.36 -1.16 -3.93", "H 3.32 -2.32 -2.34", "H 2.50 -4.18 -1.05", "H 4.79 -3.95 -1.17", "H -3.53 4.25 -2.54", "H -1.63 4.43 -1.16", "H -6.05 2.14 -1.23", "H 3.97 1.81 -1.01"]}}, "run_times": ["r²SCAN+rVV10 and ωB97M-V on capped clusters or the free adsorbate, in a quadruple-zeta basis, in the DFT code (31 atoms): 8 s on one H200.", "r²SCAN+rVV10 and ωB97M-V on capped clusters or the free adsorbate, in a quadruple-zeta basis, in the DFT code (7 atoms): 15 s on 16 vCPUs (AMD EPYC).", "MP2 on capped clusters or the adsorbate, in triple- and quadruple-zeta bases, in the DFT code (31 atoms): 69 s on one H200.", "MP2 on capped clusters or the adsorbate, in triple- and quadruple-zeta bases, in the DFT code (7 atoms): 20 s on 16 vCPUs (AMD EPYC).", "the RPA on PBEsol's orbitals, for capped clusters or the adsorbate, in triple- and quadruple-zeta bases, in the DFT code (31 atoms): 64 s on one H200.", "the RPA on PBEsol's orbitals, for capped clusters or the adsorbate, in triple- and quadruple-zeta bases, in the DFT code (7 atoms): 26 s on 16 vCPUs (Intel Xeon).", "CCSD(T) on capped clusters or the free adsorbate, in a triple-zeta basis, in the DFT code (31 atoms): 23 s on one H200.", "CCSD(T) on capped clusters or the free adsorbate, in a triple-zeta basis, in the DFT code (7 atoms): 61 s on 16 vCPUs (Intel Xeon).", "the RPA on PBEsol's orbitals, in the DFT code, 2 runs (101 to 108 atoms): 61 to 76 s each on one H200.", "the RPA on PBEsol's orbitals, for the free adsorbate, in the DFT code (7 atoms): 30 s on one H200."]}